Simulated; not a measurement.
{"formula": "ScInO3", "space_group": "R-3", "property": "point defect", "of": {"defect": "interstitial In"}, "method": {"name": "DD-RSH-CAM supercell at one k-point, with the atoms held where r²SCAN left them after a search in PBEsol, and corrected for its size", "program": "VASP 6.6.1, with our DFT code for the band gap and the permittivities, and pydefect 0.10.1 for the correction", "known_error": "This sort of defect wasn't checked systematically, but donors' levels deeper than 0.1 eV were 0.4 eV from measured ones on average, and anion vacancies' 0.2 eV."}, "notes": ["Charges from +3 to +1 were calculated, in a supercell of 60 atoms whose images lie 9.6 Å apart. There, at one mean-value k-point, away from Γ, VASP relaxed eight defect structures with PBEsol, and then, with r²SCAN, the best at each charge that the defect held. A relaxation stops, often at its first step in the second functional, once it is predicted to gain under 4 meV more in the first or 8 meV in the second, and that gain is counted. One that runs out of steps may have up to 50 meV left. The size correction (after Kumagai and Oba) uses a static permittivity of 14.4 to 16.0 by axis.", "VASP then ran DD-RSH-CAM on four of the defect's structures and on the perfect cell, with the atoms held. Those are the states that were stable in r²SCAN or might become so, and the hybrid hasn't tested any other charge. The valence-band top is the perfect cell's highest level, moved by r²SCAN's step from its k-point to the true top, and the gap of 5.9 eV is DD-RSH-CAM's by our DFT code. DD-RSH-CAM's share of exact exchange falls from 100% at short range to 23% at long range, which is the inverse of the crystal's electronic permittivity, and is half way between at 0.3 Å.", "Only its likeliest places were calculated, so a lower one may have been missed. Only the nearest neighbours are listed, so longer bonds may be left out.", "In our tests on nine oxides of Zn, Cd or main-group metals, DD-RSH-CAM's gap was always wider than the measured one, by 0.7 eV on average. So this gap may be too wide, and levels may lie nearer one edge or both than is given.", "The remaining notes are on the crystal's structure and ground state.", "The gap in r²SCAN is typically 20 to 30% too narrow, by our tests."], "caution": "Some of these results are doubtful; see the notes after them.", "values": {"host_band_gap_eV": 5.92, "stable_charges": null, "transition_levels": [{"charges": "+3/+1", "above_valence_band_eV": 4.84, "below_conduction_band_eV": 1.08}, {"charges": "+1/0", "above_valence_band_eV": null, "below_conduction_band_eV": null}]}, "structure": {"cell": {"a": 5.418, "c": 14.408}, "sites": [["Sc", "6c", 0, 0, 0.1455], ["In", "6c", 0, 0, 0.3579], ["O", "18f", 0.0082, 0.3029, 0.7519]], "relaxed_in": "r²SCAN", "starting_structure": "a calculated one from the Open Quantum Materials Database"}, "ground_state": {"method": "r²SCAN", "program": "our DFT code", "energy_above_hull_meV_per_atom": 37, "magnetic_order": "none"}, "notes_on_the_results": {"notes": ["The study in r²SCAN has these doubts. No charge more negative than +1 was calculated. The defect may rearrange again to take more carriers, so which of those are stable isn't known. The hybrid ran only on its structures, so a level beside a charge of 0 isn't settled here either.", "As the Fermi level rises through the gap, the defect's charge seems to go from +3 to +1, then 0. (+3/+1) lies 4.84 eV above the valence-band top and 1.08 eV below the conduction-band bottom. It takes more than one electron at once (negative U), and there the charge +2 lies 0.74 eV higher. (+1/0) isn't settled: at a charge of 0, its electron might trap itself in so polar a crystal, and no distortion that would trap it was calculated. It isn't known whether the defect can turn negative.", "Counting from the valence-band top, the study from r²SCAN's energies, in HSE06's gap of 4.9 eV, has (+3/+1) at 4.06 eV; (+1/0) not settled. That puts (+3/+1) 0.81 eV below HSE06's conduction-band bottom. Not all of that study's levels are settled.", "At a charge of +3, it has 6 O at 2.15 Å. At a charge of +1, it has 6 O at 2.20 to 2.56 Å and 2 In at 2.41 to 2.65 Å."]}, "run_times": {"this_property": ["Our DFT code, r²SCAN DFPT permittivity and Born charges with their ground state (10 atoms, 98 k-points, further k-points of its own for the field's response): 8 s on 16 vCPUs (AMD EPYC).", "Our DFT code, RPA@r²SCAN dielectric matrix at one q-point with its ground state (10 atoms, 4 k-points, 1,096 empty bands, 150 eV screening cutoff): 15 s on 16 vCPUs (AMD EPYC).", "Our DFT code, DD-RSH-CAM single point (10 atoms, 50 k-points): 16 s on 16 vCPUs (Intel Xeon).", "Our DFT code, DD-RSH-CAM's screened stand-in single point with band energies (10 atoms, 50 k-points, bands at 2 k-points): 34 s on 16 vCPUs (AMD EPYC).", "Our DFT code, r²SCAN single point (10 atoms, 98 k-points): 6 s on 4 vCPUs (Intel Xeon 6975P-C).", "Our DFT code, HSE06 single point with band energies (10 atoms, 50 k-points, bands at 2 k-points): 25 s on 16 vCPUs (AMD EPYC).", "Our DFT code, r²SCAN single point with band energies (10 atoms, 196 k-points, bands at 4 k-points): 4 s on 4 vCPUs (AMD EPYC 9R45).", "Our DFT code, r²SCAN DFPT Γ-point phonons, permittivity and Born charges with their ground state (10 atoms, 98 k-points, further k-points of its own for the field's response): 34 s on 4 vCPUs (Intel Xeon Platinum 8488C).", "pydefect, finite-size charge corrections, 21 runs: 2 to 4 s each on 4 vCPUs (AMD EPYC), summing to 55 s.", "Its runs, timed or not, include those on the perfect crystal, and the semilocal search for the defect's structures."]}}